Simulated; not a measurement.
{"material": "amorphous Ge₄₉Se₅₁", "family": "infrared chalcogenide glasses", "design": {"base": "Ge", "second": "Se", "second_percent": 51, "third": null, "third_percent": 0, "fourth": null, "fourth_percent": 0}, "nominal_atomic_percent": {"Ge": 49.0, "Se": 51.0}, "method": "One cell of this glass, which learned potentials quenched from the melt and DFT then relaxed. One cell's values scatter about the glass's. The melts were cooled under a load, which was chosen to bring six trial glasses near their measured densities. So fast a quench leaves more disorder than a real glass has, and the composition may really crystallise or unmix. VASP then calculated the cells in r²SCAN+rVV10 at one k-point, without spin. A cell counts as relaxed if no force is over 0.15 eV/Å. A learned potential proposes how the ions follow a strain or a field, and directions in which it slides are pinned. That can leave one cell's modulus a fifth too high. The moduli are Voigt's averages, an upper bound. Neighbours are counted within 0.4 Å of the sum of their covalent radii but not across four-membered rings, and their means are over the atoms. The mean bond length averages each kind of bond's median. The formation energy is from the elements' crystals and molecules, whose runs had their own cutoff and k-meshes, with no correction. The electrons' responses are plain r²SCAN's. The spectrum is of independent electrons on a finer mesh, with the empty bands raised by HSE06's shift. Tauc's line is fitted where α is 100,000 to 400,000 per cm. The index is at 1550 nm, from that spectrum alone. The index leaves out the defects' absorption, below the Tauc gap or under 0.25 eV in r²SCAN. A nearly gapless cell's index can be a fifth from the others'.", "check_against_measurements": {"summary": "Against measurements on chalcogenide films and glasses, this method's mean error, and its root-mean-square error in a change, were: density 3% low and 4% (32 cases, and 1 with no value); Young's modulus 14% low and 20% (32 cases); index 7% high and 11% (18 cases); dielectric constant κ 4% high and 24% (8 cases, and 2 with no value); Tauc gap 22% low and 29% (27 cases). Over amorphous materials of all sorts, they were 1% high and 2% for 50 bond lengths, and 1% high and 13% for 53 coordination numbers. Between like materials the Tauc gap did no better than predicting no change. There were too few cases to judge dielectric constant κ. No formation energy or thermal conductivity was compared.", "properties": {"density": {"bar": "met", "least_change_taken_as_resolved": "10%"}, "Young's modulus": {"bar": "missed, with an error in a change of 20%, against a bar of 13% and 44% for predicting no change", "least_change_taken_as_resolved": "22%"}, "refractive index": {"bar": "missed, with an error in a change of 11%, against a bar of 3.5% and 22% for predicting no change", "least_change_taken_as_resolved": "13%"}, "mean bond length": {"bar": "missed, with an error in a change of 2.7% among films, against a bar of 2% and 22% for predicting no change", "least_change_taken_as_resolved": "4%"}, "mean coordination number": {"bar": "missed, with an error in a change of 13% (15% among films), against a bar of 10% and 69% for predicting no change", "least_change_taken_as_resolved": "17%"}}, "failed": {"Tauc gap, between like materials": "an error in a change of 29%, against a bar of 9% and 24% for predicting no change"}}, "atoms_in_the_cell": {"Ge": 49, "Se": 51}, "density_g_per_cm3": 4.741, "youngs_modulus_gpa": 26.618, "mean_coordination": 2.98, "mean_bond_length_angstrom": 2.508, "formation_energy_ev_per_atom": -0.125, "static_dielectric_constant": 20.281, "refractive_index": 3.347, "tauc_gap_ev": 1.038, "bulk_modulus_gpa": 22.012, "shear_modulus_gpa": 10.25, "electronic_dielectric_constant": 10.294, "hse06_gap_between_levels_at_gamma_ev": 1.292, "failures": [], "structure_from_the_learned_potential": {"cubic_cell_side_angstrom": 13.874, "positions_angstrom": {"Ge": [[11.784, 11.632, 0.747], [1.693, 7.542, 1.874], [4.422, 12.057, 4.81], [11.833, 4.304, 10.479], [2.774, 4.946, 4.743], [7.258, 11.122, 7.173], [11.501, 3.315, 7.14], [7.258, 10.703, 2.056], [6.341, 7.619, 10.932], [5.405, 3.411, 3.163], [6.86, 2.452, 8.318], [3.739, 0.26, 2.381], [3.377, 1.424, 11.871], [9.504, 7.404, 0.988], [12.369, 0.055, 5.742], [12.927, 4.776, 1.626], [8.485, 9.256, 5.921], [13.841, 4.348, 7.587], [11.168, 1.325, 0.983], [7.053, 9.915, 11.822], [12.662, 9.027, 3.63], [6.301, 3.728, 11.129], [10.295, 8.663, 4.179], [13.434, 1.156, 11.779], [7.243, 6.806, 7.64], [6.152, 12.255, 10.992], [13.095, 12.851, 9.047], [4.233, 8.924, 13.754], [5.141, 10.137, 7.986], [13.01, 10.473, 6.63], [1.788, 11.882, 12.291], [8.294, 4.627, 8.488], [8.15, 3.495, 0.569], [7.972, 5.586, 10.928], [6.7, 1.419, 0.037], [9.331, 5.26, 13.096], [5.285, 1.118, 6.389], [8.388, 5.194, 4.529], [0.179, 6.927, 7.571], [9.838, 11.815, 13.116], [10.304, 11.344, 9.841], [3.864, 5.318, 0.713], [3.068, 1.964, 9.282], [13.499, 13.297, 3.55], [12.785, 9.441, 1.242], [1.15, 0.733, 1.211], [1.16, 9.877, 10.224], [13.29, 7.332, 11.453], [0.42, 7.261, 3.979]], "Se": [[6.24, 1.238, 2.616], [10.591, 2.667, 9.255], [6.978, 7.322, 5.262], [11.134, 11.939, 6.601], [11.386, 6.544, 9.983], [4.887, 3.078, 13.051], [10.015, 5.262, 6.793], [0.183, 10.802, 4.476], [13.672, 5.02, 4.041], [7.441, 1.725, 10.623], [9.667, 9.849, 2.153], [4.267, 10.894, 10.03], [6.732, 8.966, 0.205], [11.328, 3.825, 12.731], [5.276, 4.165, 5.366], [5.195, 7.708, 8.616], [10.338, 13.315, 11.4], [1.416, 2.35, 13.066], [6.704, 5.002, 1.919], [1.193, 13.603, 10.48], [3.797, 13.236, 13.086], [1.22, 5.74, 0.39], [13.728, 0.8, 7.518], [0.885, 11.222, 8.023], [3.127, 0.18, 4.904], [3.15, 3.459, 2.461], [13.593, 13.034, 13.593], [13.22, 2.166, 2.197], [6.611, 12.832, 5.539], [10.704, 1.773, 5.506], [1.218, 9.601, 0.741], [7.967, 12.358, 9.081], [11.845, 7.543, 0.181], [12.135, 8.323, 7.094], [11.19, 12.967, 2.652], [1.79, 7.563, 5.917], [8.888, 8.481, 8.191], [9.481, 9.73, 11.891], [1.416, 7.451, 9.522], [10.258, 6.364, 3.277], [4.344, 7.004, 12.128], [4.904, 3.867, 9.151], [1.97, 3.488, 6.652], [0.243, 3.83, 9.947], [3.734, 10.147, 6.043], [4.247, 11.662, 2.507], [4.046, 7.6, 2.117], [9.767, 2.905, 2.257], [12.783, 9.754, 11.085], [7.951, 12.5, 0.489], [4.33, 0.1, 8.384]]}}, "structure_relaxed_by_dft": {"cubic_cell_side_angstrom": 13.851, "positions_angstrom": {"Ge": [[11.745, 11.611, 0.746], [1.617, 7.561, 1.909], [4.54, 11.99, 4.791], [11.771, 4.28, 10.506], [2.797, 4.991, 4.853], [7.67, 11.172, 7.184], [11.502, 3.354, 7.157], [7.204, 10.934, 1.981], [6.353, 7.6, 10.927], [5.398, 3.423, 3.22], [6.633, 1.855, 8.568], [3.798, 0.32, 2.434], [3.342, 1.482, 11.87], [9.321, 7.282, 0.894], [12.426, 0.056, 5.733], [12.882, 4.713, 1.687], [8.112, 9.123, 5.619], [13.787, 4.413, 7.656], [11.217, 1.307, 0.887], [6.997, 9.948, 11.727], [12.496, 8.965, 3.644], [6.242, 3.744, 11.207], [10.09, 8.653, 4.131], [13.333, 0.985, 11.803], [7.253, 6.676, 7.571], [6.115, 12.295, 11.04], [13.141, 12.797, 9.024], [4.159, 9.018, 13.71], [5.447, 10.155, 7.909], [13.014, 10.464, 6.617], [1.837, 11.8, 12.285], [8.139, 4.441, 8.389], [8.068, 3.414, 0.552], [7.95, 5.533, 10.853], [6.539, 1.391, 0.073], [9.228, 5.218, 13.08], [5.488, 1.111, 6.032], [8.628, 4.918, 4.55], [0.15, 6.963, 7.588], [9.88, 11.854, 13.023], [10.215, 11.36, 9.751], [3.855, 5.395, 0.786], [3.045, 2.012, 9.257], [13.495, 13.229, 3.514], [12.591, 9.355, 1.236], [1.221, 0.8, 1.192], [1.208, 9.85, 10.203], [13.241, 7.311, 11.444], [0.319, 7.232, 4.004]], "Se": [[6.296, 1.259, 2.77], [10.61, 2.599, 9.254], [7.002, 6.858, 5.149], [11.138, 11.956, 6.58], [11.31, 6.519, 9.973], [4.749, 3.192, 13.078], [10.061, 5.29, 6.812], [0.126, 10.761, 4.387], [13.677, 4.949, 4.103], [7.318, 1.619, 11.003], [9.545, 9.986, 2.186], [4.337, 10.963, 9.842], [6.645, 9.117, 0.173], [11.294, 3.844, 12.767], [5.147, 3.945, 5.507], [5.27, 7.712, 8.577], [10.578, 13.318, 11.344], [1.337, 2.37, 13.022], [6.736, 4.983, 1.968], [1.244, 13.532, 10.478], [3.716, 13.265, 13.145], [1.207, 5.71, 0.443], [0.01, 0.75, 7.47], [0.97, 11.156, 7.986], [3.272, 0.195, 5.036], [3.128, 3.563, 2.522], [13.638, 12.957, 13.636], [13.208, 2.183, 2.204], [6.756, 12.694, 5.335], [10.822, 1.848, 5.452], [1.042, 9.525, 0.67], [7.921, 12.573, 9.193], [11.646, 7.522, 0.056], [12.075, 8.366, 7.187], [11.161, 13.009, 2.623], [1.709, 7.661, 5.896], [8.809, 8.49, 7.927], [9.458, 9.786, 11.812], [1.476, 7.44, 9.511], [10.239, 6.349, 3.208], [4.306, 7.069, 12.08], [4.921, 3.842, 9.185], [1.978, 3.577, 6.775], [0.228, 3.896, 10.016], [3.92, 10.087, 6.016], [4.049, 11.665, 2.51], [3.975, 7.748, 2.159], [9.767, 2.841, 2.154], [12.771, 9.742, 11.041], [7.979, 12.677, 0.314], [4.598, 0.278, 8.382]]}}, "run_times": ["melt and quench on a learned NEP in LAMMPS, and an anneal on PET-MAD-S 1.6, 6 runs (100 atoms): 728 to 749 s each on 4 vCPUs (Intel Xeon).", "r²SCAN+rVV10 relaxation in VASP, 6 runs (100 atoms): 637 to 1,868 s each on 16 vCPUs (AMD EPYC, Intel Xeon).", "r²SCAN response to a field in VASP, 3 runs (100 atoms): 1,366 to 2,094 s each on 16 vCPUs (AMD EPYC, Intel Xeon).", "r²SCAN+rVV10 force constants in VASP, 3 runs (100 atoms): 502 to 652 s each on 16 vCPUs (AMD EPYC).", "r²SCAN+rVV10 elastic constants in VASP, 6 runs (100 atoms): 637 to 1,465 s each on 16 vCPUs (AMD EPYC, Intel Xeon).", "HSE06 levels in VASP, 4 runs (100 atoms): 91 to 178 s each on 16 vCPUs (AMD EPYC, Intel Xeon).", "r²SCAN optical spectrum in VASP, 4 runs (100 atoms): 402 to 771 s each on 16 vCPUs (AMD EPYC, Intel Xeon).", "r²SCAN response to a field in VASP, with no result: 102 s on 16 vCPUs (Intel Xeon)."]}